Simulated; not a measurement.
{"formula": "YMg2Zn2", "space_group": "I4/mmm", "property": "orbital make-up of the electronic states", "method": {"name": "r²SCAN, with Löwdin's projections of the states", "program": "our DFT code", "known_error": "In our tests on 61 crystals, our DFT code and VASP agreed within 0.05 eV on a centre and 1 point on a share nine times in ten, but another choice of orbitals often changes a share by 10 to 60% of itself, and typically moves a centre by 0.1 eV, or by 0.3 for an early metal's d and 0.7 for a metal's p."}, "notes": ["Our DFT code projects the states on free atoms' orbitals, made orthogonal by Löwdin's method, and our own script averages over energy, so counts and shares are approximate.", "A shell's centre is the mean energy of the middle 80% of its filled states, over all its element's atoms, and its marks are the means around their 10% and 90% points. Its count includes its share of the bonds, so a formally empty shell has one too.", "In our tests against measurement (in arXiv:1505.05245 and arXiv:2007.11150), r²SCAN put the d states of Zn and Cd 1.6 to 3.2 eV too high.", "Energies are from the Fermi level, and states are counted down to −17 eV. A shell may have gaps between its marks, so its centre is a mean and needn't be a level. Weight in a distant band can pull a mark far out, and the centre too.", "Densities of states are of both spins, and are converged to about 5%, except beside narrow peaks and in dips. Those at the Fermi level are averaged over about 0.1 eV, so beside a steep edge they take in its tail.", "The d shell of Y is wide enough to take in part of the neighbours' states, so its weight in the filled states and at the Fermi level can be too high."], "caution": "Some of these results are doubtful; see the notes after them.", "values": {"filled_shells": {"Y 4d": {"electrons_per_atom": 2.6, "centre_eV": -1.57, "lower_mark_eV": -5.0, "upper_mark_eV": -0.2}, "Zn 3d": {"electrons_per_atom": 10.0, "centre_eV": -7.39, "lower_mark_eV": -7.8, "upper_mark_eV": -7.1}}, "states_at_the_fermi_level_per_eV_per_atom": 0.54, "mean_states_per_eV_per_atom_in_ranges_from_the_fermi_level": {"−1.5 to 0 eV": 0.52, "−0.3 to 0 eV": 0.55, "0 to 0.3 eV": 0.59, "0 to 1.5 eV": 0.44}, "shares_at_the_fermi_level_percent": {"Y 4d": 50, "Zn 3d": 1, "the rest": 50}, "states_at_the_fermi_level_per_eV_per_atom_of_its_element": {"Y 4d": 1.35, "Zn 3d": 0.009}}, "structure": {"cell": {"a": 4.172, "c": 12.03}, "sites": [["Y", "2a", 0, 0, 0], ["Mg", "4d", 0, 0.5, 0.25], ["Zn", "4e", 0, 0, 0.3998]], "relaxed_in": "r²SCAN", "starting_structure": "a calculated one from the Alexandria database"}, "ground_state": {"method": "r²SCAN", "program": "our DFT code", "energy_above_hull_meV_per_atom": 50, "magnetic_order": "none"}, "notes_on_the_results": {"notes": ["Within 1.5 eV of the Fermi level the density of states, per eV and atom and averaged over about 0.1 eV, is highest (0.62) at +0.25 eV. Within 1.5 eV of the Fermi level it is lowest (0.33) at +0.95 eV.", "The rest of the states lies in shells that aren't named, such as most elements' outer s, or in no orbital, as between the atoms. At the Fermi level it is so large that the named shells are a poor description. Most metals' empty p shells aren't projected on, so their neighbours' counts and shares take in part of that weight."]}, "run_times": {"this_property": ["Our DFT code, r²SCAN single point with density of states (5 atoms, 9×9×9 k-mesh, 17×17×17 k-mesh for the density of states): 14 s on 16 vCPUs (Intel Xeon)."]}}